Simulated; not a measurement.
{"formula": "LiBeP", "space_group": "P4/nmm", "property": "electric field gradients and quadrupole couplings", "method": {"name": "r²SCAN", "program": "dft", "known_error": "In our tests on 74 crystals, 83 quadrupole couplings of various elements lay typically 10% from the measured ones, and within 25% four times in five, though small ones can be far off."}, "notes": ["The gradients are for atoms at rest. Vzz is the tensor's principal value of largest size. A coupling is the size of eQVzz/h, for the isotope's tabulated quadrupole moment Q (Stone, IAEA, INDC(NDS)-0833, 2021).", "The remaining notes are on the crystal's structure and ground state.", "The gap in r²SCAN is typically 20 to 30% too narrow, by our tests."], "structure": {"origin_choice": 2, "cell": {"a": 3.608, "c": 6.003}, "sites": [["Li", "2c", 0.25, 0.25, 0.3535], ["Be", "2a", 0.75, 0.25, 0], ["P", "2c", 0.25, 0.25, 0.783]], "relaxed_in": "r²SCAN", "starting_structure": "a measured one from the Crystallography Open Database"}, "values": {"sites": {"Li": {"Vzz_1e21_V_per_m2": -0.016, "asymmetry": 0.0, "Vzz_axis": "along c (towards a neighbouring P)", "isotope": "7Li", "quadrupole_coupling_size_MHz": 0.016, "highest_NQR_line_MHz": 0.008}, "Be": {"Vzz_1e21_V_per_m2": -0.048, "asymmetry": 0.0, "isotope": "9Be", "quadrupole_coupling_size_MHz": 0.061, "highest_NQR_line_MHz": 0.031}, "P": {"Vzz_1e21_V_per_m2": -0.141, "asymmetry": 0.0}}}, "ground_state": {"method": "r²SCAN", "program": "dft", "energy_above_hull_meV_per_atom": 0, "magnetic_order": "none"}, "run_times": {"this_property": ["r²SCAN single point with electric field gradients (6 atoms, 486 k-points): 3 s on 4 vCPUs (AMD EPYC)."]}}